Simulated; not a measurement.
{"formula": "Sc2ZrPdO", "space_group": "P4/mmm", "property": "relaxed structure and formation energy", "method": {"name": "r²SCAN", "program": "dft", "known_error": "On compounds other than oxides and halides in our tests, it missed measured formation enthalpies by 0.06 eV per atom and volumes by 1.6% on average. Its competing phases and elements may have used any of our builds. Put on one zero, their energies agreed within 0.13 meV per atom in nine of ten, but about one magnetic run in fifty ended in another state."}, "notes": ["A learned potential took the relaxation's first steps, and DFT finished it. No distortion of lower symmetry was looked for, except any that an order of spins or orbitals brings, so the crystal may be unstable against one.", "The hull is built from a list of measured and predicted phases of these elements, in the same method. Most of those were relaxed by a learned potential and then loosely by DFT, which in a few left the potential's cell as it was.", "In our tests the cohesive energies of 22 transition metals missed by 0.4 eV per atom on average, and a compound carries its elements' errors in proportion.", "The states at the Fermi level are averaged over about 0.1 eV.", "Our list of phases has no other structure of this formula, so none was compared."], "structure": {"cell": {"a": 4.311, "c": 4.446}, "sites": [["Sc", "2e", 0, 0.5, 0.5], ["Zr", "1a", 0, 0, 0], ["Pd", "1c", 0.5, 0.5, 0], ["O", "1b", 0, 0, 0.5]], "relaxed_in": "r²SCAN", "before_relaxation": {"source": "a calculated one from the Alexandria database", "space_group": "P4/mmm", "cell": {"a": 4.336, "c": 4.475}, "sites": [["Sc", "2e", 0, 0.5, 0.5], ["Zr", "1a", 0, 0, 0], ["Pd", "1c", 0.5, 0.5, 0], ["O", "1b", 0, 0, 0.5]]}}, "values": {"formation_energy_eV_per_atom": -1.538, "energy_above_hull_meV_per_atom": 126, "cohesive_energy_eV_per_atom": 5.68, "band_gap_eV": 0.0, "states_at_fermi_level_per_eV_per_atom": 0.85, "unenhanced_sommerfeld_coefficient_mJ_per_K2_per_mol_of_atoms": 1.99, "density_g_per_cm3": 6.1, "volume_Å3_per_atom": 16.52, "magnetic_order": "none", "dimensions_of_bonding": 3, "is_polar": false, "nearest_neighbours_Å": {"Sc–O": 2.16, "Zr–O": 2.22, "Zr–Pd": 3.05}, "neighbours": {"Sc": "2 O at 2.16 Å (180° apart), 4 Sc at 3.05 Å, 4 Zr at 3.10 Å and 4 Pd at 3.10 Å", "Zr": "2 O at 2.22 Å (180° apart), 4 Pd at 3.05 Å and 8 Sc at 3.10 Å", "Pd": "4 Zr at 3.05 Å and 8 Sc at 3.10 Å [cuboctahedron]", "O": "4 Sc at 2.16 Å and 2 Zr at 2.22 Å [OSc₄Zr₂ octahedron]"}, "lowest_mixture_of_other_formulas": [{"formula": "ScPd", "space_group": "Pm-3m", "share_of_atoms": 0.3, "formation_energy_eV_per_atom": -0.908, "structure_is_from": "the Materials Project"}, {"formula": "Sc2O3", "space_group": "Ia-3", "share_of_atoms": 0.25, "formation_energy_eV_per_atom": -3.857, "structure_is_from": "the Materials Project"}, {"formula": "Sc3PdO", "space_group": "I4/mcm", "share_of_atoms": 0.25, "formation_energy_eV_per_atom": -1.711, "structure_is_by_analogy": true}, {"formula": "Zr", "share_of_atoms": 0.2}], "energy_above_that_mixture_meV_per_atom": 126}, "notes_on_the_results": {"notes": ["The formation energy is relative to hcp Sc (ferromagnetic in r²SCAN, unlike the real metal; the moments lower that metal by about 40 meV per Sc atom), ω-Zr (lower in r²SCAN than its usual form), fcc Pd (ferromagnetic in r²SCAN, unlike the real metal; the moments lower that metal by about 10 meV per Pd atom) and O₂ molecules.", "No lower state came from starting with parallel or opposed spins. The first, coarse run had moments, which died in the relaxation."]}, "run_times": {"relaxation_and_ground_state": ["The learned potential PET-MAD, first guess at the structure, which DFT may not use (5 atoms): 10 s on 4 vCPUs (AMD EPYC).", "r²SCAN single point, 19 runs: from 5 s (5 atoms, 400 k-points, light settings) to 19 s (10 atoms, 196 k-points, spin-polarised, light settings) on 4 vCPUs, summing to 3.5 min.", "r²SCAN single point (10 atoms, 200 k-points, spin-polarised, light settings): 5 s on 16 vCPUs (AMD EPYC).", "r²SCAN relaxation, 2 runs (5 atoms, 432 k-points, spin-polarised, 4 steps): 22 to 40 s each on 4 vCPUs (Intel Xeon).", "r²SCAN single point with band energies (5 atoms, 588 k-points, bands at 249 k-points): 10 s on 4 vCPUs (AMD EPYC).", "Together these used 21 vCPU-minutes."]}}